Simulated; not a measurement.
{"formula": "Sc4GeTe3", "space_group": "I4/mmm", "property": "surface energy and work function", "of": {"face": "(1 0 0)", "termination": "Sc4GeTe3, with Sc4GeTe3 at 2.89 Å beneath it as cut"}, "method": {"name": "r²SCAN on a slab", "program": "dft", "known_error": "In our r²SCAN tests, work functions were 0.2 eV too low on average and up to 0.7 (37 faces of 16 crystals), and five elements' mean surface energies within 21% of measurement; compounds' are untested."}, "notes": ["The surface stress is rough: in our test on one face of a metal, it went from 0.8 to 1.9 N/m with the mesh and the thickness.", "The cut breaks 8.8 Sc–Te (2.89 to 2.90 Å) and 2.9 Sc–Ge (2.89 Å) bonds per nm², for the two new faces together.", "The slab is bare and stoichiometric. A learned potential (PET-OMat) chose its cut and starting positions, from which r²SCAN relaxed it. A reconstruction may have been missed, and no other thickness was tried.", "The values leave out spin–orbit coupling."], "caution": "The crystal's structure or ground state is in some doubt; see the notes after the results.", "values": {"surface_energy_J_per_m2": 0.45, "work_function_eV": 3.4, "tensile_surface_stress_averaged_over_directions_N_per_m": 1.7, "outer_atoms_move_out_from_slab_middle_A": {"Sc": {"least": -0.36, "greatest": -0.2}, "Ge": -0.07, "Te": 0.27}}, "structure": {"cell": {"a": 5.779, "c": 11.743}, "sites": [["Sc", "4c", 0, 0.5, 0], ["Sc", "4e", 0, 0, 0.2252], ["Ge", "2a", 0, 0, 0], ["Te", "2b", 0, 0, 0.5], ["Te", "4d", 0, 0.5, 0.25]], "relaxed_in": "r²SCAN", "starting_structure": "a calculated one from the Alexandria database", "slab": {"atoms": 32, "thickness_A": 11.6, "surface_cell": {"a": 5.78, "b": 11.74, "gamma": 90.0}}}, "ground_state": {"method": "r²SCAN", "program": "dft", "energy_above_hull_meV_per_atom": 49, "magnetic_order": "none"}, "notes_on_the_results": {"notes": ["The remaining notes are on the crystal's structure and ground state.", "Another structure of this formula, one from Alexandria in space group Cmmm, lies 34 meV per atom below the crystal."]}, "run_times": {"this_property": ["The learned potential PET-OMat, first guess at the structure, which DFT may not use (8 atoms): 9 s on 4 vCPUs (AMD EPYC).", "The learned potential PET-OMat, screening and relaxations of candidate slabs, 3 runs (at most 112 atoms): from 45 s (1 face) to 3.5 min (12 faces) on 16 vCPUs (AMD EPYC), summing to 5.0 min.", "r²SCAN relaxation in a fixed cell, 4 runs (cell with vacuum): from 29 s (24 atoms, 49 k-points, 5 steps) to 2.0 min (48 atoms, 21 k-points, 5 steps) on 16 vCPUs, summing to 3.9 min.", "r²SCAN single point, 7 runs: from 20 s (32 atoms, 50 k-points, cell with vacuum) to 69 s (48 atoms, 50 k-points, cell with vacuum) on 16 vCPUs, summing to 4.6 min.", "r²SCAN single point (8 atoms, 1,200 k-points): 90 s on 4 vCPUs (Intel Xeon).", "Together these used 3.7 vCPU-hours.", "These runs were for 4 cuts of its faces together."]}}